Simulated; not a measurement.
{"formula": "HfRh6In5", "space_group": "Cmmm", "property": "plasma frequency and Fermi velocity", "method": {"name": "r²SCAN", "program": "The DFT code and BoltzTraP2 26.3.1", "known_error": "In our tests on 28 metals, its plasma frequencies missed the measured ones by 13% in the median and were mostly too high, most of all in the magnets Fe and FeSn, at 1.7 and 2.6 times the measured."}, "notes": ["BoltzTraP2 interpolated the bands from 430 irreducible k-points. The sums over the Fermi surface are at 300 K, without spin–orbit coupling. The plasma frequency is Drude's, unscreened. All electrons are taken to have one mean free path λ, which isn't calculated. Correlations that make electrons heavier are left out."], "structure": {"cell": {"a": 4.407, "b": 13.236, "c": 6.799}, "sites": [["Hf", "2a", 0, 0, 0], ["Rh", "4l", 0, 0.5, 0.2464], ["Rh", "8n", 0, 0.1657, 0.2484], ["In", "2d", 0, 0, 0.5], ["In", "4i", 0, 0.3334, 0], ["In", "4j", 0, 0.3345, 0.5]], "relaxed_in": "r²SCAN", "starting_structure": "a calculated one from the Alexandria database"}, "values": {"plasma_frequency_eV": 3.82, "rms_fermi_velocity_1e5_m_per_s": 5.6, "resistivity_times_mean_free_path_1e-16_ohm_m2": 19.8, "lowest_plasma_frequency_eV": 3.05, "highest_plasma_frequency_eV": 4.96, "resistivity_times_mean_free_path_along_best_axis_1e-16_ohm_m2": 11.5, "resistivity_times_mean_free_path_along_worst_axis_1e-16_ohm_m2": 32.2}, "ground_state": {"method": "r²SCAN", "program": "dft", "energy_above_hull_meV_per_atom": 0, "magnetic_order": "none"}, "notes_on_the_results": {"notes": ["The plasma frequency is 4.96 eV along c, 3.16 along a and 3.05 along b, with a root mean square of 3.82. On their own k-mesh, these sums have 0.29 states per eV and atom at the Fermi level.", "The resistivity times λ is 11.5 × 10⁻¹⁶ Ω m² along c, 30.3 along a and 32.2 along b, with a harmonic mean of 19.8."]}, "run_times": {"this_property": ["r²SCAN single point with band energies, 5 runs (12 atoms, 216 k-points): from 8 s (bands at 83 k-points) to 25 s (bands at 320 k-points) on 16 vCPUs (AMD EPYC), summing to 81 s.", "BoltzTraP2, band interpolation and Boltzmann transport, 3 runs (12 atoms, 8 bands): from 5 s (83 irreducible k-points) to 7 s (430 irreducible k-points) on 4 vCPUs (Intel Xeon), summing to 18 s.", "Together these used 23 vCPU-minutes."]}}